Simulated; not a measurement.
{"material": "amorphous SiO₂/largely crystalline HfO₂ with an oxide layer of 50% Lu and 50% Ti", "family": "dipole layers between amorphous silica and largely crystalline hafnia", "design": {"dopant": "Lu", "codopant": "Ti", "share": 50}, "added_cations_1e14_per_cm2": {"Lu": 3.63, "Ti": 3.63}, "method": "Learned potentials made this structure. NEP89 quenched the two films, and PET-MAD relaxed them, and then, with every mass set to 25 u, melted the middle of the stack at 5000 K, held it at 3200 K for 4.5 ps, cooled it to 1400 K in 9 ps and then to 100 K, and relaxed it. r²SCAN at 500 eV (PAW, Γ point, dipole correction) then relaxed it for up to 12 steps, towards 0.12 eV/Å. Atoms tagged 0 stayed where the potentials put them, and those tagged 2 moved as one body. The undoped stacks' and crystalline oxides' values were calculated beforehand in the DFT code, with the same PAW files. A threshold shift is the vacuum step of a blank, which is the same stack with a layer of HfO₂, less this stack's.", "check_against_measurements": "This method missed its check: for six elements, differences between mean shifts were 0.32 V off, where 0.25 was allowed and predicting no change gives 0.44. That supports a large change's direction, and not its size. The other quantities are unchecked. No measured shift was compared for Lu. Measured with Ti alone, in other stacks: about +0.25 V for 1 nm of its oxide (Maeng et al., Applied Physics Letters 96, 082905, 2010).", "limits": "There is no silicon channel, gate metal or fixed charge, and the layer was put at the interface by hand. The potentials have no explicit long-range electrostatics. PET-MAD's energies favour large dipoles more than r²SCAN's do, so it probably exaggerates differences between layers. The slab's free faces can set its gap. The melt's height is fixed by an assumed volume for each oxide, which the added thickness mostly repeats.", "note": "This is one small glass. Its step scatters from glass to glass by 0.6 to 1.2 V, depending on the layer, so only the mean of many is a prediction. A state's shares are as the DFT code divides it among the atoms, and another division would give other shares.", "zero_of_the_shifts": "The blank only adds HfO₂ to HfO₂, which should shift nothing, yet its vacuum step lies 0.26 ± 0.05 V from that of the stack with no layer, for an unknown cause. So the zero of these shifts is unsure by about that much, and those from the blank were mostly more negative than the measured ones. This layer's mean shift is negative from the blank and positive from the stack with no layer, so the calculation doesn't show which way it moves a threshold.", "threshold_shift_of_all_cells_V": {"mean": -0.128, "standard_error": 0.069, "cells": 127, "mean_from_the_stack_with_no_layer": 0.135}, "r2SCAN": {"vacuum_step_hafnia_less_silica_eV": -1.275, "slab_gap_eV": 3.034, "highest_filled_state_shares": {"Si": 0.0, "O": 0.89, "Hf": 0.04, "Lu": 0.06, "Ti": 0.01}, "lowest_empty_state_shares": {"Si": 0.0, "O": 0.19, "Hf": 0.01, "Lu": 0.01, "Ti": 0.79}, "threshold_shift_V": -0.638, "largest_force_left_eV_per_angstrom": 0.06, "dopants": {"Lu": {"effective_coordination_number": 5.75, "oxygen_bond_angstrom": 2.223, "share_of_its_oxygens_on_Si": 0.35, "share_of_its_oxygens_on_Hf": 0.65}, "Ti": {"effective_coordination_number": 4.41, "oxygen_bond_angstrom": 1.876, "share_of_its_oxygens_on_Si": 0.33, "share_of_its_oxygens_on_Hf": 0.56}}, "Si_O_Si_bridges": 41, "oxygens_on_one_Si": 14, "O_O_bonds": 0}, "structure_from_the_learned_potentials": {"cell_angstrom": [10.5, 10.5, 29.0], "elements": "Si Si O O O O Si Si O Si Si Si O O Si O O O O O Si Si Si O Si Si O O Si Si O Si O O O O O Si Si O O O O O O O O O O O Si O Si O O O Si O O O Si O O O O O O O O Si Si O O O O O O O O Hf Hf O Hf Hf O O Hf O O Hf Hf O O O Hf O O O O O O O Hf O O Hf Hf Hf Hf O O Hf Hf O O O Hf Hf O O O O O O Hf O O Hf Hf O O O O Hf O O Hf O O O Hf O Hf O O Lu O O O O O O O O Lu O Ti O Lu O Ti Ti Ti O Lu O", "tags": "0101000101110111110101010110000011101111000110111011010110100001100110101222221122222221122112121212111111122221122122211121221212122111112211111111111111111111111111", "positions_angstrom": [[0.085, 1.847, 6.274], [0.898, 7.964, 9.222], [5.733, 1.923, 8.936], [1.865, 5.194, 10.614], [9.48, 2.924, 5.642], [9.494, 8.159, 6.213], [8.336, 3.964, 6.269], [0.844, 10.263, 14.526], [6.788, 7.422, 5.984], [3.43, 4.712, 10.883], [6.056, 0.552, 9.896], [3.143, 4.494, 13.965], [6.843, 3.628, 5.695], [3.038, 8.624, 11.67], [4.458, 9.341, 11.834], [4.717, 5.806, 10.83], [7.165, 7.224, 10.477], [8.852, 1.593, 12.691], [8.656, 5.58, 6.165], [7.003, 5.944, 12.527], [0.212, 9.227, 6.565], [0.243, 5.261, 10.258], [4.4, 2.756, 8.541], [0.744, 8.611, 10.689], [8.275, 7.118, 6.645], [6.886, 8.137, 9.171], [1.14, 9.926, 12.975], [4.267, 8.167, 5.202], [3.259, 9.254, 5.952], [3.869, 7.798, 8.321], [1.657, 8.867, 5.841], [5.261, 3.991, 5.956], [0.309, 1.085, 17.992], [5.47, 8.062, 12.168], [1.158, 7.262, 13.008], [4.216, 2.88, 5.33], [4.758, 10.267, 10.516], [5.966, 6.685, 11.436], [8.361, 4.958, 12.339], [3.725, 3.497, 9.826], [1.594, 2.156, 5.724], [10.28, 0.24, 6.078], [2.362, 7.375, 8.748], [5.221, 7.982, 9.225], [1.53, 4.799, 14.009], [8.092, 7.309, 8.266], [8.726, 1.794, 9.882], [3.514, 4.241, 12.398], [4.555, 2.59, 17.306], [3.715, 9.208, 7.523], [6.087, 1.906, 17.15], [6.983, 9.804, 9.221], [5.203, 6.975, 5.881], [7.804, 3.677, 11.532], [8.313, 3.641, 7.85], [9.811, 10.104, 14.978], [8.094, 2.056, 11.389], [0.012, 2.103, 7.875], [0.057, 6.563, 9.279], [4.516, 6.73, 7.321], [3.172, 1.799, 6.001], [5.078, 5.465, 5.256], [3.427, 1.845, 7.612], [9.774, 5.519, 11.623], [10.174, 3.92, 9.593], [3.462, 0.288, 5.445], [4.916, 3.97, 7.568], [3.594, 3.08, 14.609], [6.727, 1.194, 11.22], [9.313, 2.744, 8.743], [1.484, 8.573, 12.138], [0.502, 9.185, 8.183], [0.676, 6.242, 19.66], [4.288, 4.189, 21.985], [1.812, 2.434, 23.743], [4.621, 5.939, 23.797], [9.871, 2.432, 23.797], [1.812, 5.936, 23.744], [1.477, 9.032, 15.451], [0.176, 4.24, 19.874], [3.178, 9.436, 22.27], [7.061, 9.437, 23.741], [5.766, 7.685, 23.371], [0.514, 4.181, 23.372], [4.288, 0.687, 21.986], [1.76, 7.686, 21.784], [0.513, 7.682, 23.371], [0.465, 9.879, 19.903], [5.978, 7.309, 18.048], [0.517, 0.682, 23.373], [8.429, 9.435, 22.27], [4.47, 10.306, 13.126], [3.818, 10.394, 15.743], [9.541, 0.683, 21.985], [4.138, 3.788, 18.965], [7.011, 7.682, 21.784], [9.266, 2.68, 15.663], [1.812, 9.434, 23.743], [8.423, 2.458, 20.196], [7.062, 5.938, 23.744], [5.618, 5.149, 19.644], [8.561, 9.414, 20.156], [7.26, 3.961, 19.546], [8.359, 0.489, 17.896], [5.872, 9.216, 19.918], [10.254, 8.039, 19.655], [2.363, 6.367, 18.392], [3.177, 5.938, 22.27], [5.763, 0.685, 23.372], [4.62, 9.435, 23.797], [7.058, 2.434, 23.742], [3.045, 1.852, 15.976], [5.442, 7.239, 19.906], [9.871, 5.933, 23.795], [1.761, 4.185, 21.787], [3.539, 7.753, 17.139], [8.428, 2.432, 22.271], [8.428, 5.933, 22.27], [4.618, 2.438, 23.798], [3.352, 9.914, 20.156], [0.481, 2.276, 20.14], [1.759, 3.132, 16.791], [9.538, 4.181, 21.986], [3.329, 2.158, 20.092], [3.178, 2.437, 22.27], [7.01, 0.684, 21.786], [10.352, 6.001, 15.805], [5.763, 4.186, 23.373], [4.985, 6.501, 16.213], [7.008, 4.187, 21.787], [7.854, 8.627, 16.104], [1.761, 0.687, 21.785], [9.539, 7.684, 21.983], [1.85, 0.8, 19.581], [8.584, 5.448, 20.106], [3.502, 6.66, 19.944], [5.095, 0.555, 19.957], [5.71, 2.583, 19.803], [4.289, 7.687, 21.983], [9.871, 9.433, 23.796], [9.372, 0.765, 19.494], [7.041, 3.233, 17.524], [7.342, 7.828, 14.425], [2.698, 0.38, 17.788], [3.933, 5.273, 17.507], [8.572, 4.688, 16.058], [8.966, 4.777, 13.837], [5.326, 8.271, 15.106], [2.156, 4.386, 19.102], [6.29, 1.301, 15.622], [5.838, 0.553, 18.061], [3.987, 5.686, 14.676], [9.091, 7.809, 18.149], [9.241, 7.455, 14.086], [8.318, 0.998, 14.597], [1.222, 8.162, 17.964], [5.346, 10.079, 14.684], [1.357, 1.178, 15.067], [9.962, 8.151, 16.196], [7.036, 9.822, 13.904], [0.101, 2.522, 16.925], [2.609, 9.271, 16.898], [0.121, 5.987, 13.929], [6.883, 6.032, 15.574], [7.325, 9.154, 18.137], [9.84, 3.908, 18.017]]}, "structure_after_r2SCAN": {"cell_angstrom": [10.5, 10.5, 29.0], "elements": "Si Si O O O O Si Si O Si Si Si O O Si O O O O O Si Si Si O Si Si O O Si Si O Si O O O O O Si Si O O O O O O O O O O O Si O Si O O O Si O O O Si O O O O O O O O Si Si O O O O O O O O Hf Hf O Hf Hf O O Hf O O Hf Hf O O O Hf O O O O O O O Hf O O Hf Hf Hf Hf O O Hf Hf O O O Hf Hf O O O O O O Hf O O Hf Hf O O O O Hf O O Hf O O O Hf O Hf O O Lu O O O O O O O O Lu O Ti O Lu O Ti Ti Ti O Lu O", "tags": "0101000101110111110101010110000011101111000110111011010110100001100110101222221122222221122112121212111111122221122122211121221212122111112211111111111111111111111111", "positions_angstrom": [[0.085, 1.847, 6.274], [0.883, 7.935, 9.198], [5.733, 1.923, 8.936], [1.858, 5.179, 10.604], [9.48, 2.924, 5.642], [9.494, 8.159, 6.213], [8.336, 3.964, 6.269], [0.826, 10.121, 14.484], [6.788, 7.422, 5.984], [3.418, 4.682, 10.871], [6.035, 0.531, 9.881], [3.127, 4.38, 13.934], [6.843, 3.628, 5.695], [3.022, 8.557, 11.594], [4.435, 9.282, 11.794], [4.711, 5.76, 10.794], [7.161, 7.191, 10.464], [8.852, 1.512, 12.645], [8.656, 5.58, 6.165], [7.001, 5.885, 12.492], [0.212, 9.227, 6.565], [0.246, 5.244, 10.236], [4.4, 2.756, 8.541], [0.695, 8.537, 10.675], [8.275, 7.118, 6.645], [6.887, 8.123, 9.172], [1.134, 9.821, 12.934], [4.267, 8.167, 5.202], [3.259, 9.254, 5.952], [3.869, 7.798, 8.321], [1.657, 8.867, 5.841], [5.261, 3.991, 5.956], [0.272, 0.888, 17.939], [5.442, 8.001, 12.128], [1.177, 7.158, 12.961], [4.216, 2.88, 5.33], [4.742, 10.237, 10.497], [5.956, 6.634, 11.405], [8.356, 4.898, 12.296], [3.701, 3.474, 9.811], [1.594, 2.156, 5.724], [10.28, 0.24, 6.078], [2.362, 7.375, 8.748], [5.223, 7.968, 9.22], [1.516, 4.687, 13.973], [8.092, 7.309, 8.266], [8.72, 1.76, 9.847], [3.52, 4.177, 12.369], [4.537, 2.428, 17.243], [3.715, 9.208, 7.523], [6.064, 1.737, 17.101], [6.974, 9.789, 9.206], [5.203, 6.975, 5.881], [7.806, 3.621, 11.488], [8.313, 3.641, 7.85], [9.791, 9.974, 14.928], [8.092, 2.0, 11.354], [0.012, 2.103, 7.875], [0.058, 6.52, 9.225], [4.516, 6.73, 7.321], [3.172, 1.799, 6.001], [5.078, 5.465, 5.256], [3.427, 1.845, 7.612], [9.766, 5.493, 11.598], [10.172, 3.894, 9.601], [3.462, 0.288, 5.445], [4.916, 3.97, 7.568], [3.551, 2.951, 14.559], [6.715, 1.157, 11.203], [9.313, 2.744, 8.743], [1.479, 8.476, 12.095], [0.502, 9.185, 8.183], [0.644, 6.069, 19.599], [4.259, 4.004, 21.915], [1.782, 2.249, 23.673], [4.592, 5.754, 23.727], [9.841, 2.247, 23.728], [1.783, 5.752, 23.674], [1.451, 8.88, 15.399], [0.164, 4.061, 19.812], [3.149, 9.251, 22.2], [7.031, 9.253, 23.672], [5.736, 7.5, 23.302], [0.485, 3.996, 23.303], [4.259, 0.502, 21.916], [1.731, 7.502, 21.714], [0.484, 7.498, 23.302], [0.442, 9.704, 19.87], [5.961, 7.155, 17.999], [0.487, 0.497, 23.303], [8.4, 9.25, 22.2], [4.448, 10.218, 13.103], [3.791, 10.223, 15.684], [9.511, 0.498, 21.915], [4.108, 3.624, 18.898], [6.982, 7.498, 21.715], [9.241, 2.527, 15.599], [1.782, 9.249, 23.673], [8.398, 2.288, 20.139], [7.033, 5.753, 23.674], [5.606, 4.982, 19.576], [8.532, 9.235, 20.091], [7.237, 3.783, 19.476], [8.291, 0.362, 17.874], [5.841, 9.045, 19.865], [10.233, 7.869, 19.59], [2.33, 6.195, 18.331], [3.148, 5.753, 22.2], [5.734, 0.5, 23.302], [4.591, 9.25, 23.727], [7.029, 2.249, 23.672], [3.035, 1.69, 15.913], [5.41, 7.064, 19.855], [9.842, 5.748, 23.725], [1.731, 4.0, 21.717], [3.522, 7.583, 17.106], [8.398, 2.247, 22.201], [8.399, 5.748, 22.2], [4.589, 2.254, 23.728], [3.318, 9.727, 20.09], [0.454, 2.093, 20.072], [1.752, 2.916, 16.791], [9.509, 3.996, 21.916], [3.304, 1.973, 20.024], [3.149, 2.253, 22.2], [6.981, 0.5, 21.716], [10.345, 5.865, 15.757], [5.734, 4.002, 23.304], [4.992, 6.356, 16.183], [6.979, 4.002, 21.717], [7.843, 8.501, 16.056], [1.732, 0.503, 21.715], [9.51, 7.499, 21.913], [1.821, 0.615, 19.511], [8.558, 5.267, 20.049], [3.478, 6.46, 19.886], [5.063, 0.384, 19.891], [5.686, 2.409, 19.735], [4.26, 7.502, 21.914], [9.841, 9.248, 23.727], [9.345, 0.596, 19.448], [7.018, 3.064, 17.463], [7.339, 7.698, 14.384], [2.686, 0.209, 17.727], [3.917, 5.106, 17.455], [8.585, 4.54, 15.985], [8.959, 4.666, 13.781], [5.321, 8.118, 15.064], [2.129, 4.216, 19.048], [6.269, 1.147, 15.57], [5.78, 0.373, 17.988], [3.976, 5.555, 14.655], [9.064, 7.646, 18.091], [9.243, 7.333, 14.044], [8.287, 0.856, 14.531], [1.196, 7.998, 17.913], [5.336, 9.929, 14.651], [1.346, 1.034, 15.014], [9.956, 8.003, 16.16], [7.019, 9.674, 13.842], [0.076, 2.332, 16.875], [2.595, 9.104, 16.847], [0.119, 5.884, 13.867], [6.886, 5.888, 15.538], [7.299, 8.993, 18.095], [9.821, 3.72, 17.958]]}, "run_times": ["melt and quench of 2 cells with the learned potential PET-MAD, 64 runs (166 atoms): 2,174 to 5,168 s each on 4 vCPUs (AMD EPYC, Intel Xeon).", "r²SCAN relaxation, 128 runs (166 atoms): 127 to 1,199 s each on 16 vCPUs (AMD EPYC, Intel Xeon).", "HSE06 single point, 3 runs (166 atoms): 508 to 997 s each on 16 vCPUs (AMD EPYC, Intel Xeon)."]}